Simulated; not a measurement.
{"subject": "Ge with As on 3.12% of the Ge sites (1.4×10²¹ cm⁻³)", "series": ["Dopants on 3.12% of the Ge sites of Ge (1.4×10²¹ cm⁻³)", "As in Ge"], "host": {"name": "Ge", "space_group": "Fd-3m", "conventional_vectors_ang": {"a": [5.676, 0.0, 0.0], "b": [0.0, 5.676, 0.0], "c": [0.0, 0.0, 5.676]}, "about": "Its lattice was relaxed beforehand in our DFT code, with r²SCAN. Its conduction edge is taken at L, whose valleys hold nearly all of its electrons, though at this lattice most of these methods put the valley at Γ a little lower.", "conduction_edge_at": "L", "valence_edge_at": "Γ"}, "cell": {"about": "One neutral dopant in a periodic cell with the undoped lattice, so the dopants form an ordered array, all of them substitutional, with no pairs, clusters or compensating defects. It doesn't show whether so much can be dissolved, or how much of it would be active in a real sample. In particular, one neutral dopant can't form a negative DX centre by taking another's electron.", "formula": "Ge31As", "nearest_dopants_apart_ang": 9.8, "vectors_ang": [[-5.676, 5.676, 5.676], [5.676, -5.676, 5.676], [5.676, 5.676, -5.676]]}, "structure": {"method": "r²SCAN in VASP 6.6.1 (our patched build), on a k-mesh of 3×3×3, through Γ, with our own optimiser. PBEsol first relaxed 6 starts with no symmetry in a cell of 64 atoms: the dopant on its site, with its neighbours moved out or in, with a bond broken in either of two ways, and shaken. r²SCAN then relaxed the lowest few there, each with the symmetry that it nearly had, and the best once more with no symmetry and a bond stretched. The lowest, and up to three others that might be lower at this concentration, were then relaxed in this cell. A form with less symmetry is taken only if it's lower by about 0.03 eV. In r²SCAN, a dopant whose valence differs from the replaced atom's began with a moment, and unless one is given lost it, or was lower without it. A hybrid's own relaxation, which wasn't run, might trap a carrier that this leaves free.", "site": "Ge site, beside 4 Ge", "point_group": "-43m", "keeps_the_site's_symmetry": true, "dopant's_move_ang": 0.0, "bonds_ang": ["Ge 2.506", "Ge 2.506", "Ge 2.506", "Ge 2.506"], "the_replaced_atom's_bonds_ang": ["Ge 2.458", "Ge 2.458", "Ge 2.458", "Ge 2.458"], "atoms_near_the_dopant_ang": ["As 0.000 0.000 0.000", "Ge -1.447 1.447 1.447", "Ge -1.447 -1.447 -1.447", "Ge 1.447 1.447 -1.447", "Ge 1.447 -1.447 1.447", "Ge -0.016 -2.841 2.841", "Ge -0.016 2.841 -2.841", "Ge -2.841 -0.016 2.841", "Ge 2.841 2.841 0.016", "Ge 2.841 0.016 2.841", "Ge -2.841 2.841 -0.016", "Ge 0.016 2.841 2.841", "Ge 0.016 -2.841 -2.841", "Ge 2.841 -0.016 -2.841", "Ge 2.841 -2.841 -0.016", "Ge -2.841 0.016 -2.841", "Ge -2.841 -2.841 0.016"]}, "lattice_strain": {"method": "r²SCAN in VASP 6.6.1 (our patched build): the doped cell's stress, less the undoped cell's and corrected for the plane waves' cutoff and the forces left on its atoms, over the host's stiffness. This is the strain that would free the cell, to first order, averaged over the dopant's orientations. It includes the free carriers' own effect. The bands below are at the undoped lattice, and the gap's further change is the undoped host's under this strain, in r²SCAN.", "known_error": "Against measured lattices, for 17 dopants in Si, Ge, diamond, GaAs, GaSb and two oxides, the median error in the strain over the dopants' density was 0.25 Å³, or 9%, with every sign right, which passed our check. In those oxides, Nb's in SrTiO₃ was 1% too large, and Sn's in In₂O₃ 37% too small. It has no layered host. ", "mean_linear_strain_percent": 0.316, "linear_strain_over_the_dopants'_density_ang3": 2.31, "gap's_further_change_eV": -0.032}, "bands": {"method": "Each method is a self-consistent run in VASP 6.6.1 (our patched build) on the structure above, with a Gaussian smearing of 0.08 eV and no spin–orbit coupling. Our own script unfolds its orbitals by projecting them on the host's Bloch states. A doped cell's band edge is where most of the weight of the host's edge state has gone, so the dopant's own states may lie in the gap beyond it. Where the dopant splits degenerate states, an edge or valley is the mean of those that fold onto one k-point of the cell. Changes are from the same cell with no dopant, and an edge's own shift is against the mean potential at the cores of the host's atoms beyond the dopant's neighbours. A share on an atom is that of the weight within all the atoms' spheres. Carriers count as free where over half of their orbital (or 35%, if that gives a whole number of them) lies on the host's few states nearest the edge, or nearly all on its nearest dozen, and the edge itself holds some. Two filled orbitals that share one such state evenly count as one. The plane waves reach 330 eV, with the PAW files As_GW and Ge_GW. The undoped host's Fermi surface for that many carriers comes from fine k-meshes of its primitive cell, in the same method, at 0 K, and gives the rigid bands' values. The unfolded band's shift and slope at 4 pairs of k-points then give the values with the dopant, and those with the same carriers in a uniform background in its place. Those points lie away from the array's Bragg planes, on HSE06's surface for the nearest of 0.5, 1, 2 or 3 carriers in the cell. An ordered array also slows an orbital just by mixing in the host's states that it folds nearby, as a random alloy wouldn't. So the slope is divided by that which the same mixture of up to 14 of the nearest would have in the rigid bands. The Fermi level and the edges keep the array's repulsion between those states, except among nearly level ones, whose mean is taken. The optical mass is ne²/ε₀ωp², with ωp unscreened, so a measured plasma edge lies lower by about √ε∞. It has no enhancement by phonons. None of these functionals has the carriers' dynamical screening, which narrows a real doped crystal's gap, and only the hybrid has part of their exchange. The absorption edge is the lowest vertical transition that the carriers don't block, whether or not it's allowed, with no excitons or band tails. The band that holds no carriers is taken to shift as its edge does. The array folds host states near the conduction edge onto each other, and the dopant's self-consistent potential mixes them. The scattering potential is the root-mean-square matrix element between those that first become nearly level, about 0.03 eV from the edge and 1.11 Å⁻¹ apart, times the cell's volume. Where a second band is nearly level at the same wavevector, the mean includes the element with it too, which may be zero by symmetry. In the Born approximation the rate of scattering between them goes as its square. It isn't a mobility, and says nothing of scattering between other states. It's left out where the dopant mixes them strongly with further levels.", "known_error": "The masses missed our check against measured plasma energies: for 10 pairs of host and dopant, HSE06's median error was 32%, and the meta-GGAs' 19 to 34%. In HSE06, Mo in In₂O₃ got no mass, and counts as a miss. P in Ge was within 1%, Sn in In₂O₃ about 10% too light, C in GaAs 45% too heavy, and Nb in SrTiO₃ 65% too light. Two labs' masses for Al in ZnO themselves differ by a factor of 1.8. The rise of the absorption edge, or of the Fermi level over the valence edge, missed our check: for 10 donors in oxides and GaN, HSE06's was always above the measured one, by a median of 0.24 eV, or 82%, and the meta-GGAs' by 0.23 to 0.29 eV. It had the right order in 39 of the 41 pairs of one lab's samples that differ by over 0.05 eV. The gap's narrowing by carriers missed our check: for Si in β-Ga₂O₃ and Zn in GaAs, HSE06 gave only about 12% of that inferred from measurements, and the meta-GGAs about 5%. In our tests on F in ZnO and Al in Si, a cutoff of 620 eV with finer grids moved the meta-GGAs' change of gap, Fermi level and mass by at most 1%. For Al in 54 atoms of Si, a finer k-mesh moved HSE06's by 3%, 1% and under 1%. The array's shape matters. For 147 dopants in two shapes of cell, scaled to one concentration, r²SCAN's change of gap differed by a median of 0.012 eV (28% of it), and for one in ten by over 0.04 eV, or more than its own size. Between two shapes of cell, for 120 donors and acceptors in r²SCAN, the dopant's effect on the Fermi level differed by a median of 0.006 eV (2% of its depth), and for one in ten by over 0.04 eV (9%). Its effect on the mass differed by under 4% of the mass for nine in ten. ", "HSE06, a screened hybrid": {"k_mesh": "2×2×2, shifted off Γ", "spin": "It was run without spin.", "outcome": "Each dopant gives 1 free electron to the host's conduction band, or 1.4×10²¹ cm⁻³.", "undoped_gap_eV": 0.733, "gap_change_eV": -0.043, "conduction_edge": {"shift_eV": -0.143, "weight_kept_percent": 98, "on_the_dopant_percent": 3.5, "split_between": [{"shift_eV": -0.417, "weight_percent": 23}, {"shift_eV": -0.058, "weight_percent": 74}]}, "valence_edge": {"shift_eV": -0.1, "weight_kept_percent": 98, "on_the_dopant_percent": 2.6}, "next_valleys": [{"band": "conduction", "at": "Γ", "from_the_edge_when_undoped_eV": -0.047, "change_eV": -0.133}, {"band": "conduction", "at": "0.81 of the way from Γ to X", "from_the_edge_when_undoped_eV": 0.323, "change_eV": 0.018}], "free_electrons": {"with_the_dopant": {"fermi_level_above_the_conduction_edge_eV": 0.502, "fermi_level_above_the_valence_edge_eV": 1.191, "absorption_edge's_rise_eV": 0.515, "optical_mass_in_electron_masses": 0.201, "unscreened_plasma_energy_eV": 3.06}, "undoped_in_a_uniform_background": {"gap_change_eV": -0.025, "fermi_level_above_the_conduction_edge_eV": 0.501, "absorption_edge's_rise_eV": 0.533, "optical_mass_in_electron_masses": 0.199, "unscreened_plasma_energy_eV": 3.08}, "undoped_with_rigid_bands": {"fermi_level_above_the_conduction_edge_eV": 0.52, "absorption_edge's_rise_eV": 0.576, "optical_mass_in_electron_masses": 0.201, "unscreened_plasma_energy_eV": 3.06, "states_at_the_fermi_level_per_eV_cm3": 7.2e+21}}, "band_at_the_fermi_surface": {"slope_over_the_undoped_band's": 1.0, "at_each_pair_of_k_points": [1.0, 0.99, 1.0, 1.0], "with_only_the_seven_nearest_put_down_to_the_array": 0.96, "with_the_array's_own_slowing": 0.89, "weight_kept_percent": 86, "on_the_dopant_percent": 7.5, "mostly_in_its_shell": "s", "on_the_replaced_atom_when_undoped_percent": 3.1}, "scattering_potential_for_electrons_eV_ang3": 64.0, "notes": ["The dopant's effect on the Fermi level's depth is uncertain, as another method's note shows.", "In this method the undoped conduction band has another state 0.03 eV further into the gap than the edge that is followed, and so a narrower gap than is given."]}, "r²SCAN, a meta-GGA": {"k_mesh": "6×6×6, shifted off Γ", "spin": "It was run without spin.", "outcome": "Each dopant gives 1 free electron to the host's conduction band, or 1.4×10²¹ cm⁻³.", "undoped_gap_eV": 0.448, "gap_change_eV": -0.027, "conduction_edge": {"shift_eV": -0.143, "weight_kept_percent": 98, "on_the_dopant_percent": 3.5, "split_between": [{"shift_eV": -0.397, "weight_percent": 23}, {"shift_eV": -0.063, "weight_percent": 74}]}, "valence_edge": {"shift_eV": -0.116, "weight_kept_percent": 98, "on_the_dopant_percent": 2.7}, "next_valleys": [{"band": "conduction", "at": "Γ", "from_the_edge_when_undoped_eV": -0.062, "change_eV": -0.112}, {"band": "conduction", "at": "0.81 of the way from Γ to X", "from_the_edge_when_undoped_eV": 0.346, "change_eV": 0.018}], "free_electrons": {"with_the_dopant": {"fermi_level_above_the_conduction_edge_eV": 0.514, "fermi_level_above_the_valence_edge_eV": 0.935, "absorption_edge's_rise_eV": 0.569, "optical_mass_in_electron_masses": 0.203, "unscreened_plasma_energy_eV": 3.05}, "undoped_in_a_uniform_background": {"gap_change_eV": -0.012, "fermi_level_above_the_conduction_edge_eV": 0.523, "absorption_edge's_rise_eV": 0.593, "optical_mass_in_electron_masses": 0.2, "unscreened_plasma_energy_eV": 3.07}, "undoped_with_rigid_bands": {"fermi_level_above_the_conduction_edge_eV": 0.53, "absorption_edge's_rise_eV": 0.612, "optical_mass_in_electron_masses": 0.201, "unscreened_plasma_energy_eV": 3.06, "states_at_the_fermi_level_per_eV_cm3": 7.2e+21}, "rigid_bands'_change_with_spin_orbit_coupling": {"fermi_level's_depth_eV": 0.0, "optical_mass_percent": 0}}, "band_at_the_fermi_surface": {"slope_over_the_undoped_band's": 0.99, "at_each_pair_of_k_points": [0.98, 0.98, 0.99, 0.99], "with_only_the_seven_nearest_put_down_to_the_array": 0.96, "with_the_array's_own_slowing": 0.89, "weight_kept_percent": 86, "on_the_dopant_percent": 7.4, "mostly_in_its_shell": "s", "on_the_replaced_atom_when_undoped_percent": 3.1}, "scattering_potential_for_electrons_eV_ang3": 60.0, "notes": ["The dopant's effect on the Fermi level's depth is uncertain. Against the uniform background it's -0.01 eV by the sampled k-points, but -0.06 eV by the two cells' own k-meshes, of a depth of 0.51 eV.", "In this method the undoped conduction band has another state 0.06 eV further into the gap than the edge that is followed, and so a narrower gap than is given."]}, "TASK, a meta-GGA made for band gaps": {"k_mesh": "6×6×6, shifted off Γ", "spin": "It was run without spin.", "outcome": "Each dopant gives 1 free electron to the host's conduction band, or 1.4×10²¹ cm⁻³.", "undoped_gap_eV": 0.785, "gap_change_eV": -0.035, "conduction_edge": {"shift_eV": -0.161, "weight_kept_percent": 98, "on_the_dopant_percent": 3.6, "split_between": [{"shift_eV": -0.436, "weight_percent": 23}, {"shift_eV": -0.074, "weight_percent": 74}]}, "valence_edge": {"shift_eV": -0.125, "weight_kept_percent": 98, "on_the_dopant_percent": 2.7}, "next_valleys": [{"band": "conduction", "at": "Γ", "from_the_edge_when_undoped_eV": -0.077, "change_eV": -0.115}, {"band": "conduction", "at": "0.81 of the way from Γ to X", "from_the_edge_when_undoped_eV": 0.439, "change_eV": 0.005}], "free_electrons": {"with_the_dopant": {"fermi_level_above_the_conduction_edge_eV": 0.533, "fermi_level_above_the_valence_edge_eV": 1.283, "absorption_edge's_rise_eV": 0.608, "optical_mass_in_electron_masses": 0.196, "unscreened_plasma_energy_eV": 3.1}, "undoped_in_a_uniform_background": {"gap_change_eV": -0.023, "fermi_level_above_the_conduction_edge_eV": 0.553, "absorption_edge's_rise_eV": 0.64, "optical_mass_in_electron_masses": 0.192, "unscreened_plasma_energy_eV": 3.13}, "undoped_with_rigid_bands": {"fermi_level_above_the_conduction_edge_eV": 0.564, "absorption_edge's_rise_eV": 0.675, "optical_mass_in_electron_masses": 0.193, "unscreened_plasma_energy_eV": 3.12, "states_at_the_fermi_level_per_eV_cm3": 6.5e+21}}, "band_at_the_fermi_surface": {"slope_over_the_undoped_band's": 0.99, "at_each_pair_of_k_points": [0.98, 0.98, 0.99, 0.99], "with_only_the_seven_nearest_put_down_to_the_array": 0.95, "with_the_array's_own_slowing": 0.86, "weight_kept_percent": 81, "on_the_dopant_percent": 8.5, "mostly_in_its_shell": "s", "on_the_replaced_atom_when_undoped_percent": 3.1}, "scattering_potential_for_electrons_eV_ang3": 65.0, "notes": ["The dopant's effect on the Fermi level's depth is uncertain. Against the uniform background it's -0.02 eV by the sampled k-points, but -0.09 eV by the two cells' own k-meshes, of a depth of 0.53 eV.", "In this method the undoped conduction band has another state 0.08 eV further into the gap than the edge that is followed, and so a narrower gap than is given."]}, "LAK, a meta-GGA made for gaps and bonding": {"k_mesh": "6×6×6, shifted off Γ", "spin": "It was run without spin.", "outcome": "Each dopant gives 1 free electron to the host's conduction band, or 1.4×10²¹ cm⁻³.", "undoped_gap_eV": 0.754, "gap_change_eV": -0.036, "conduction_edge": {"shift_eV": -0.15, "weight_kept_percent": 97, "on_the_dopant_percent": 3.8, "split_between": [{"shift_eV": -0.416, "weight_percent": 23}, {"shift_eV": -0.068, "weight_percent": 74}]}, "valence_edge": {"shift_eV": -0.114, "weight_kept_percent": 98, "on_the_dopant_percent": 2.5}, "next_valleys": [{"band": "conduction", "at": "Γ", "from_the_edge_when_undoped_eV": 0.032, "change_eV": -0.142}, {"band": "conduction", "at": "0.81 of the way from Γ to X", "from_the_edge_when_undoped_eV": 0.301, "change_eV": 0.022}], "free_electrons": {"with_the_dopant": {"fermi_level_above_the_conduction_edge_eV": 0.468, "fermi_level_above_the_valence_edge_eV": 1.186, "absorption_edge's_rise_eV": 0.419, "optical_mass_in_electron_masses": 0.216, "unscreened_plasma_energy_eV": 2.95}, "undoped_in_a_uniform_background": {"gap_change_eV": -0.013, "fermi_level_above_the_conduction_edge_eV": 0.483, "absorption_edge's_rise_eV": 0.457, "optical_mass_in_electron_masses": 0.213, "unscreened_plasma_energy_eV": 2.98}, "undoped_with_rigid_bands": {"fermi_level_above_the_conduction_edge_eV": 0.487, "absorption_edge's_rise_eV": 0.473, "optical_mass_in_electron_masses": 0.213, "unscreened_plasma_energy_eV": 2.97, "states_at_the_fermi_level_per_eV_cm3": 7.5e+21}}, "band_at_the_fermi_surface": {"slope_over_the_undoped_band's": 0.99, "at_each_pair_of_k_points": [0.98, 0.98, 0.99, 0.99], "with_only_the_seven_nearest_put_down_to_the_array": 0.95, "with_the_array's_own_slowing": 0.86, "weight_kept_percent": 84, "on_the_dopant_percent": 8.1, "mostly_in_its_shell": "s", "on_the_replaced_atom_when_undoped_percent": 3.1}, "scattering_potential_for_electrons_eV_ang3": 63.0, "notes": ["The dopant's effect on the Fermi level's depth is uncertain. Against the uniform background it's -0.02 eV by the sampled k-points, but -0.07 eV by the two cells' own k-meshes, of a depth of 0.47 eV."]}, "agreement": "The methods agree on the number of free carriers. At the undoped lattice the gap narrows in HSE06, r²SCAN, TASK and LAK. Against the rigid bands', the optical mass changes by no more than 8% in HSE06, r²SCAN, TASK and LAK."}, "run_times": ["PBEsol relaxation of a doped cell in VASP, 6 runs (64 atoms): 172 to 368 s each on 8 vCPUs (AMD EPYC, Intel Xeon).", "r²SCAN relaxation of a doped cell in VASP (64 atoms): 335 s on 16 vCPUs (AMD EPYC).", "r²SCAN relaxation of a doped cell in VASP (64 atoms): 872 s on 32 vCPUs (AMD EPYC).", "r²SCAN relaxation of a doped cell in VASP (32 atoms): 197 s on 8 vCPUs (AMD EPYC).", "r²SCAN bands of the doped cell in VASP (32 atoms): 279 s on 16 vCPUs (AMD EPYC).", "r²SCAN stress of the doped cell in VASP (32 atoms): 340 s on 8 vCPUs (AMD EPYC).", "r²SCAN stress of the undoped cell in VASP (32 atoms): 370 s on 8 vCPUs (AMD EPYC).", "r²SCAN bands of the undoped cell in VASP (32 atoms): 237 s on 16 vCPUs (AMD EPYC).", "r²SCAN bands of the undoped cell with carriers in a uniform background in VASP (32 atoms): 224 s on 16 vCPUs (AMD EPYC).", "TASK bands of the doped cell in VASP (32 atoms): 276 s on 16 vCPUs (AMD EPYC).", "TASK bands of the undoped cell in VASP (32 atoms): 275 s on 16 vCPUs (Intel Xeon).", "TASK bands of the undoped cell with carriers in a uniform background in VASP (32 atoms): 312 s on 16 vCPUs (AMD EPYC).", "LAK bands of the doped cell in VASP (32 atoms): 236 s on 16 vCPUs (AMD EPYC).", "LAK bands of the undoped cell in VASP (32 atoms): 324 s on 16 vCPUs (AMD EPYC).", "LAK bands of the undoped cell with carriers in a uniform background in VASP (32 atoms): 431 s on 16 vCPUs (AMD EPYC).", "HSE06 bands of the doped cell in VASP (32 atoms): 565 s on 16 vCPUs (AMD EPYC).", "HSE06 bands of the undoped cell in VASP (32 atoms): 682 s on 16 vCPUs (Intel Xeon).", "HSE06 bands of the undoped cell with carriers in a uniform background in VASP (32 atoms): 651 s on 16 vCPUs (AMD EPYC)."]}